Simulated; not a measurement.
{"formula": "Ca2Pd2Cd", "space_group": "Immm", "property": "optical response and colour of a metal", "method": {"name": "r²SCAN", "program": "dft", "known_error": "In our tests on 21 metals, its reflectance near 633 nm missed the measured one by 4 percentage points in the median, but by 19 to 28 in copper, TiN and AuAl₂, and in an earlier test by 38 in VN."}, "notes": ["The spectrum is that of independent particles, without local fields or spin–orbit coupling. The free electrons' damping isn't calculated, but taken as 0.1 eV. The transitions between bands are smeared by 0.1 eV, and their lifetimes, which would smooth peaks and dips, are left out.", "A reflectance is a flat surface's at normal incidence, and the colour is that of its mirror reflection in daylight. They and ε are means over polarisations. The film is free-standing and has that mean ε, and the sunlight is AM1.5G. The sphere is far smaller than the wavelength, and a value for a range is a mean over photon energy. The dip is the lowest clear local minimum from 390 to 750 nm, and its place is only rough.", "The lowest plasmon is taken as the first energy at which ε₁ rises through zero with an ε₂ under 2, or under 5 if that zero is sharp. The strongest peak of energy loss can lie far higher."], "values": {"unscreened_plasma_energy_of_free_electrons_eV": 5.2, "least_unscreened_plasma_energy_over_polarisations_eV": 4.56, "polarisation_of_plasmon_and_onset": "along a", "lowest_plasmon_eV": 7.64, "interband_onset_eV": null, "reflectance_percent": {"450 nm": 44, "550 nm": 55, "633 nm": 52, "650 nm": 55}, "permittivity_at_633_nm": {"ε1": -3.8, "ε2": 9.8}, "dip_in_reflectance": {"wavelength_nm": 620, "reflectance_percent": 50}, "interband_ε2": {"0.5 eV": 41, "0.75 eV": 30, "1 eV": 21, "1.25 eV": 12, "1.5 eV": 10, "2 eV": 9.9, "3 eV": 6.2, "5 eV": 3.8}, "plasmonic_quality_−ε1/ε2_at_633_nm": 0.39, "colour_CIELAB": {"L*": 78, "a*": -4, "b*": 8, "C*": 9}, "sunlight_absorbed_by_an_opaque_piece_percent": 38, "daylight_through_a_10_nm_film_percent": 41, "width_of_hyperbolic_range_eV": 0.0, "absorption_of_a_small_sphere_in_water_um2_per_um3": {"400 to 700 nm": 30, "700 to 1350 nm": 7.5}, "mean_interband_ε2_from_800_to_2500_nm": 21}, "structure": {"cell": {"a": 4.449, "b": 5.903, "c": 8.621}, "sites": [["Ca", "4i", 0, 0, 0.2985], ["Pd", "4g", 0, 0.2703, 0], ["Cd", "2b", 0, 0.5, 0.5]], "relaxed_in": "r²SCAN", "starting_structure": "a calculated one from the Materials Project"}, "ground_state": {"method": "r²SCAN", "program": "dft", "energy_above_hull_meV_per_atom": 0, "magnetic_order": "none"}, "notes_on_the_results": {"notes": ["The DFT code found the electrons' ground state again for the spectrum, with its own PAW datasets, at the structure that an earlier build had relaxed. The spectrum's ε₁ includes, at each photon energy, the part from the empty bands above those that are summed, and from the atoms' cores where their datasets allow that.", "The free electrons' plasma energy is 5.20 eV (6.1 along a, 4.8 along b and 4.6 along c). The plasmon is given for light polarised along a, where the crystal conducts best. With the transitions between bands, the lowest plasmon lies at 7.64 eV, where that polarisation's ε₁ rises through zero and ε₂, with the free electrons' part, is 2.0. By axis, the lowest plasmons are: 7.64 eV along a, 7.12 eV along b and none under 8 eV (a zero at 1.49 eV is too damped) along c.", "For light polarised along a, the ε₂ of the transitions between bands is already over 1 at 0.3 eV, the lowest energy that is looked at, so no onset is given. A clear window, in which it stays under 1 just above the plasmon, is looked for only where the plasmon lies under 5 eV.", "At 633 nm, by axis, ε is −4.2 + 7.0i along a, −5.3 + 13i along b and −1.9 + 9.2i along c. Depending on the polarisation, it reflects 53% along a, 57% along b and 46% along c, a contrast of 11 points.", "The absorption of a small sphere of it in water has no strong, clear peak between 0.5 and 5 eV, but rises to 111 μm² per μm³ by 5 eV. The sphere's plasmon needs ε₁ near −3.5 and a small ε₂.", "From 2.49 eV to 4.35 eV, ε₁ is negative for one polarisation and positive for another, and that is the widest of several such stretches. But to count as hyperbolic it has to be larger in size than ε₂ in both, and no such range is 0.05 eV wide. Within that stretch it comes nearest at 3.44 eV, where ε is −1.4 + 4.9i along a, −3.5 + 6.0i along b and 3.0 + 6.3i along c.", "ε₁ only grazes zero at the plasmon of 7.64 eV, so a small change in ε₁ would remove that crossing. At energies just above the plasmon it stays under 0.01, and it turns negative again at 7.65 eV. Its widest positive stretch after that is from 8.51 eV to the spectrum's end, at 24.00 eV."]}, "run_times": {"this_property": ["r²SCAN single point with independent-particle optics (5 atoms, 576 k-points, 54 empty bands, k·p interpolation between 288 of the k-points): 35 s on 16 vCPUs (Intel Xeon)."]}}